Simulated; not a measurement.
{"formula": "BaVS3", "space_group": "P6_3/mmc", "property": "optical response and colour of a metal", "method": {"name": "r²SCAN", "program": "dft", "known_error": "In our tests on 21 metals, its reflectance near 633 nm missed the measured one by 4 percentage points in the median, but by 19 to 28 in copper, TiN and AuAl₂, and in an earlier test by 38 in VN."}, "notes": ["The spectrum is that of independent particles, without local fields or spin–orbit coupling. The free electrons' damping isn't calculated, but taken as 0.1 eV. The transitions between bands are smeared by 0.1 eV, and their lifetimes, which would smooth peaks and dips, are left out.", "A reflectance is a flat surface's at normal incidence, and the colour is that of its mirror reflection in daylight. They and ε are means over polarisations. The film is free-standing and has that mean ε, and the sunlight is AM1.5G. The sphere is far smaller than the wavelength, and a value for a range is a mean over photon energy.", "These are the figures of the magnetic order that is given, and can change much with that order. The plasma energy and colour can be far off if the moments are false.", "The lowest plasmon is taken as the first energy at which ε₁ rises through zero with an ε₂ under 2, or under 5 if that zero is sharp. The strongest peak of energy loss can lie far higher. Over 8 eV ε₁ often grazes zero, so the plasmon can be many eV wide, and another zero could have counted. Its energy hasn't been tested against measurement.", "The remaining notes are on the crystal's structure and ground state.", "A real form can lie above another if it is made at high pressure or temperature. DFT can also misrank two forms, as r²SCAN puts rutile above anatase, and hcp Co above bcc.", "Without a U, r²SCAN can turn an insulating sulfide or selenide with moments into a metal, as r²SCAN did GaV₄S₈ in our tests, though most such metals had no gap in HSE06 either.", "r²SCAN can give a metal moments that are too large, or that the real one lacks, and can choose the wrong order."], "caution": "The crystal's structure or ground state is in some doubt; see the notes after the results.", "structure": {"cell": {"a": 6.7, "c": 5.769}, "sites": [["Ba", "2c", "1/3", "2/3", 0.25], ["V", "2a", 0, 0, 0], ["S", "6h", 0.8374, 0.6748, 0.25]], "relaxed_in": "r²SCAN", "starting_structure": "a measured one from the Crystallography Open Database"}, "values": {"unscreened_plasma_energy_of_free_electrons_eV": 1.69, "least_unscreened_plasma_energy_over_polarisations_eV": 0.92, "polarisation_of_plasmon_and_onset": "along c", "lowest_plasmon_eV": 9.83, "interband_onset_eV": null, "reflectance_percent": {"450 nm": 24, "550 nm": 27, "633 nm": 23, "650 nm": 22}, "permittivity_at_633_nm": {"ε1": 7.5, "ε2": 2.4}, "interband_ε2": {"0.5 eV": 22, "0.75 eV": 13, "1 eV": 7.9, "1.25 eV": 3.4, "1.5 eV": 2.6, "2 eV": 2.6, "3 eV": 4.8, "5 eV": 4.9}, "colour_CIELAB": {"L*": 58, "a*": -5, "b*": 2, "C*": 6}, "sunlight_absorbed_by_an_opaque_piece_percent": 72, "daylight_through_a_10_nm_film_percent": 59, "width_of_hyperbolic_range_eV": 0.0, "absorption_of_a_small_sphere_in_water_um2_per_um3": {"400 to 700 nm": 8.6, "700 to 1350 nm": 9.1}, "mean_interband_ε2_from_800_to_2500_nm": 8.7}, "ground_state": {"method": "r²SCAN", "program": "dft", "energy_above_hull_meV_per_atom": 44, "magnetic_order": "ferromagnetic"}, "notes_on_the_results": {"notes": ["The free electrons' plasma energy is 1.69 eV (0.9 across c and 2.6 along c). The plasmon is given for light polarised along c, where the crystal conducts best. That polarisation's ε₁ first rises through zero at 0.64 eV, but with an ε₂ of 12 that is too damped to count as a plasmon. The lowest zero that is sharp, or has little loss, is the plasmon at 9.83 eV.", "Up to 8 eV, the mean ε₂ of the transitions between bands has local peaks of 23 at 0.5 eV, 5.8 at 2.4 eV, 6.9 at 3.4 eV and 6.5 at 6.0 eV. For light polarised along c, the ε₂ of the transitions between bands is already over 1 at 0.3 eV, the lowest energy that is looked at, so no onset is given. A clear window, in which it stays under 1 just above the plasmon, is looked for only where the plasmon lies under 5 eV.", "Between 0.5 and 5 eV, a small sphere of it in water absorbs with its most prominent peak at 1.24 eV, where its cross-section for each volume is 14 μm² per μm³ and ε is −2.2 + 4.4i for the polarisation that absorbs most. By 5 eV that cross-section has risen further, to 40. The sphere's plasmon needs ε₁ near −3.5 and a small ε₂.", "From 0.86 eV to 1.35 eV, ε₁ is negative for one polarisation and positive for another, and that is the widest of several such stretches. But to count as hyperbolic it has to be larger in size than ε₂ in both, and no such range is 0.05 eV wide. Within that stretch it comes nearest at 1.15 eV, where ε is 2.7 + 3.7i across c and −4.3 + 6.1i along c.", "The remaining notes are on the crystal's structure and ground state.", "Another structure of this formula, a measured one (COD 1008375) in space group Cmc2_1, lies 29 meV per atom below the crystal.", "The V ions lie on a symmetry axis and, by a rough count from the net moment, may have their d level partly filled. Uniform strains that split it led to no clearly lower state, but no run started from a Jahn–Teller distortion that alternates from ion to ion. So r²SCAN could have missed a gap that needs such a distortion, or an order of the orbitals or charges."]}, "run_times": {"this_property": ["r²SCAN single point with independent-particle optics (10 atoms, 768 k-points, 84 empty bands, spin-polarised): 11 min on 16 vCPUs (AMD EPYC)."]}}